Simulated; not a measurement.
{"formula": "CoNi3Pd4", "space_group": "C2/m", "property": "magnetocrystalline anisotropy and orbital moments", "method": {"name": "r²SCAN with spin–orbit coupling, in the projected form, by second variation, summed by tetrahedra, without the spins' canting", "program": "dft", "known_error": "On 20 ferromagnetic metals in our tests, given their measured structures and orders, it had the measured easy direction for 16 and the anisotropy constant within a factor of two for 10, but another order can reverse its sign. r²SCAN has no unique form for spins that can tilt. On 60 random magnets with small cells, in the DFT code but with smearing, older PAW data and coarser k-meshes, the spin–orbit part in its multicollinear form, which we trust less, differed from the projected form's by a median of 21%, and had the other sign for 6."}, "notes": ["The anisotropy field is 2K/M, the magnetic hardness is √(K/μ₀M²), and the bound on the energy product is for a coercivity as large as that field.", "The anisotropy is for 0 K, and includes the dipolar energy. We haven't tested the orbital moments against measurements.", "An element's sites are numbered as they come in the structure.", "The remaining notes are on the crystal's structure and ground state.", "r²SCAN puts the magnetic metals Cr, Fe and Co too low in energy beside many of their compounds, so one that has been made can seem unstable, most of all where that element is among its competing phases.", "r²SCAN can give a metal moments that are too large, or that the real one lacks, and can choose the wrong order."], "structure": {"cell": {"a": 8.031, "b": 3.85, "c": 7.702, "beta": 118.7}, "sites": [["Co", "2a", 0, 0, 0], ["Ni", "2c", 0, 0, 0.5], ["Ni", "4i", 0.5, 0, 0.7475], ["Pd", "4i", 0.2522, 0, 0.8764], ["Pd", "4i", 0.2479, 0, 0.3761]], "relaxed_in": "r²SCAN", "starting_structure": "a calculated one from the Alexandria database"}, "values": {"anisotropy_constant_MJ_per_m3": 0.21, "anisotropy_energy_meV_per_magnetic_atom": 0.035, "easy_axis": "b", "hard_axis": "[1 0 0.38]", "direction_is_clear_of_the_k_point_error": true, "anisotropy_field_T": 0.78, "magnetic_hardness_parameter": 0.75, "bound_on_the_energy_product_kJ_per_m3": 96, "spin_magnetisation_T": 0.69, "orbital_moments_μB": {"spins along b": {"Co": 0.087, "Ni1": 0.077, "Ni2": 0.075, "Pd1": 0.035, "Pd2": 0.029}, "spins along [0.14 0 1]": {"Co": 0.084, "Ni1": 0.079, "Ni2": 0.078, "Pd1": 0.035, "Pd2": 0.029}}}, "ground_state": {"method": "r²SCAN", "program": "dft", "energy_above_hull_meV_per_atom": 56, "magnetic_order": "ferromagnetic"}, "notes_on_the_results": {"notes": ["Spin–orbit coupling is added to the collinear state by second variation. In r²SCAN the spin moments within atomic spheres are Co 2.22, Ni1 1.05, Ni2 0.99, Pd1 0.33, Pd2 0.33 μB. The magnetic atoms are taken to be those of Co, Ni1 and Ni2.", "The easiest direction is b. Spins along [0.14 0 1] cost 0.0349 meV per magnetic atom more, and along [1 0 0.38], the hardest, 0.2278. The barrier between the first two is K = 0.214 MJ/m³, to within about 0.060 from the k-points and how they are summed.", "In meV per magnetic atom, the energy along [0.14 0 1] less that along b is made of +0.0326 from spin–orbit coupling in second variation with smearing, +0.0014 from removing the smearing and +0.0009 from the dipolar fields between the atoms (without a sample's shape). Half the change in each element's spin–orbit energy is Co +0.0097, Ni −0.0162, Pd +0.0372. That splits what two elements cause together equally between them, and would add up to the first part if second order were exact.", "Orbital moments are means over a site's atoms, projected on orthogonalised (Löwdin) atomic orbitals, in second variation, and positive where parallel to the atom's spin.", "The dipolar part is summed over the spin density of the run without spin–orbit coupling. It leaves out each atom's field on itself, taking an atom to be all the points that lie nearest to it.", "In its projected form, r²SCAN sees the spin density only along the direction that is being tested, so a tilt of the spins away from that direction has no exchange field. Symmetry lets the spins cant when they lie along some of these directions. The projected form leaves out the energy of that canting, which can exceed the whole anisotropy, and reverse its sign.", "The finest k-mesh has 3,600 points. The directions' energies are summed on it by tetrahedra, which have no smearing but converge more slowly with the k-mesh. The density, the spin and orbital moments and the elements' shares have a Gaussian smearing of 0.1 eV. The PAW data and the cutoff, of 561 eV, are the defaults of the DFT code."]}, "run_times": {"this_property": ["r²SCAN single point (8 atoms, 450 k-points, spin-polarised): 89 s on 8 vCPUs (Intel Xeon).", "NumPy and SciPy, dipolar sum over the spin density: 4 s on 8 vCPUs (Intel Xeon).", "r²SCAN single point with force-theorem magnetic anisotropy, continued from the converged state (8 atoms, 450 k-points, 3,600-point k-mesh for the non-self-consistent bands, spin-polarised): 8.9 min on 8 vCPUs (Intel Xeon).", "Together these used 84 vCPU-minutes."]}}